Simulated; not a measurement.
{"formula": "Ga3Ge", "space_group": "P6_3/mmc", "property": "plasma frequency and Fermi velocity", "method": {"name": "r²SCAN", "program": "The DFT code and BoltzTraP2 26.3.1", "known_error": "In our tests on 28 metals, its plasma frequencies missed the measured ones by 13% in the median and were mostly too high, most of all in the magnets Fe and FeSn, at 1.7 and 2.6 times the measured."}, "notes": ["BoltzTraP2 interpolated the bands from 13794 irreducible k-points. The sums over the Fermi surface are at 300 K, without spin–orbit coupling. The plasma frequency is Drude's, unscreened. All electrons are taken to have one mean free path λ, which isn't calculated. Correlations that make electrons heavier are left out."], "caution": "The crystal's structure or ground state is in some doubt; see the notes after the results.", "structure": {"cell": {"a": 5.846, "c": 4.908}, "sites": [["Ga", "6h", 0.8332, 0.6664, 0.25], ["Ge", "2c", "1/3", "2/3", 0.25]], "relaxed_in": "r²SCAN", "starting_structure": "a calculated one from the Alexandria database"}, "values": {"plasma_frequency_eV": 11.08, "rms_fermi_velocity_1e5_m_per_s": 14.5, "resistivity_times_mean_free_path_1e-16_ohm_m2": 6.04, "lowest_plasma_frequency_eV": 10.83, "highest_plasma_frequency_eV": 11.21, "resistivity_times_mean_free_path_along_best_axis_1e-16_ohm_m2": 5.95, "resistivity_times_mean_free_path_along_worst_axis_1e-16_ohm_m2": 6.24}, "ground_state": {"method": "r²SCAN", "program": "dft", "energy_above_hull_meV_per_atom": 261, "magnetic_order": "none"}, "notes_on_the_results": {"notes": ["The plasma frequency is 11.21 eV in the ab plane and 10.83 along c, with a root mean square of 11.08. On their own k-mesh, these sums have 0.40 states per eV and atom at the Fermi level.", "The resistivity times λ is 5.95 × 10⁻¹⁶ Ω m² in the ab plane and 6.24 along c, with a harmonic mean of 6.04.", "The remaining notes are on the crystal's structure and ground state.", "Another structure of this formula, one from the Materials Project in space group Pm-3m, lies 13 meV per atom below the crystal."]}, "run_times": {"this_property": ["r²SCAN single point with band energies, 2 runs (8 atoms, 392 k-points): 16 s (bands at 128 k-points) and 17 s (bands at 60 k-points) on 4 vCPUs (Intel Xeon).", "r²SCAN single point with band energies, 17 runs (8 atoms, 392 k-points): from 7 s (bands at 300 k-points) to 70 s (bands at 2,484 k-points) on 16 vCPUs, summing to 9.2 min.", "BoltzTraP2, band interpolation and Boltzmann transport, 5 runs (8 atoms): from 9 s (6 bands, 60 irreducible k-points) to 34 s (7 bands, 1,824 irreducible k-points) on 4 vCPUs (AMD EPYC), summing to 76 s.", "BoltzTraP2, band interpolation and Boltzmann transport, 2 runs (8 atoms, 7 bands): 2.5 min (4,968 irreducible k-points) and 23 min (13,794 irreducible k-points) on 32 vCPUs.", "Together these used 16 vCPU-hours."]}}